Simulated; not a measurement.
{"material": "amorphous SiO₂/largely crystalline HfO₂ with an oxide layer of 75% B and 25% In", "family": "dipole layers between amorphous silica and largely crystalline hafnia", "design": {"dopant": "B", "codopant": "In", "share": 25}, "added_cations_1e14_per_cm2": {"B": 5.44, "In": 1.81}, "method": "Learned potentials made this structure. NEP89 quenched the two films, and PET-MAD relaxed them, and then, with every mass set to 25 u, melted the middle of the stack at 5000 K, held it at 3200 K for 4.5 ps, cooled it to 1400 K in 9 ps and then to 100 K, and relaxed it. r²SCAN at 500 eV (PAW, Γ point, dipole correction) then relaxed it for up to 12 steps, towards 0.12 eV/Å. Atoms tagged 0 stayed where the potentials put them, and those tagged 2 moved as one body. The undoped stacks' and crystalline oxides' values were calculated beforehand in the DFT code, with the same PAW files. A threshold shift is the vacuum step of a blank, which is the same stack with a layer of HfO₂, less this stack's.", "check_against_measurements": "This method missed its check: for six elements, differences between mean shifts were 0.32 V off, where 0.25 was allowed and predicting no change gives 0.44. That supports a large change's direction, and not its size. The other quantities are unchecked. No measured shift was compared for B. No measured shift was compared for In.", "limits": "There is no silicon channel, gate metal or fixed charge, and the layer was put at the interface by hand. The potentials have no explicit long-range electrostatics. PET-MAD's energies favour large dipoles more than r²SCAN's do, so it probably exaggerates differences between layers. The slab's free faces can set its gap. The melt's height is fixed by an assumed volume for each oxide, which the added thickness mostly repeats.", "note": "This is one small glass. Its step scatters from glass to glass by 0.6 to 1.2 V, depending on the layer, so only the mean of many is a prediction. A state's shares are as the DFT code divides it among the atoms, and another division would give other shares.", "zero_of_the_shifts": "The blank only adds HfO₂ to HfO₂, which should shift nothing, yet its vacuum step lies 0.26 ± 0.05 V from that of the stack with no layer, for an unknown cause. So the zero of these shifts is unsure by about that much, and those from the blank were mostly more negative than the measured ones. This layer's mean shift is negative from the blank and positive from the stack with no layer, so the calculation doesn't show which way it moves a threshold.", "threshold_shift_of_all_cells_V": {"mean": -0.153, "standard_error": 0.076, "cells": 126, "mean_from_the_stack_with_no_layer": 0.111}, "r2SCAN": {"vacuum_step_hafnia_less_silica_eV": -1.333, "slab_gap_eV": 3.69, "highest_filled_state_shares": {"O": 0.95, "Si": 0.0, "Hf": 0.04, "In": 0.0, "B": 0.01}, "lowest_empty_state_shares": {"O": 0.52, "Si": 0.01, "Hf": 0.1, "In": 0.35, "B": 0.03}, "threshold_shift_V": -0.167, "largest_force_left_eV_per_angstrom": 0.082, "dopants": {"B": {"effective_coordination_number": 2.97, "oxygen_bond_angstrom": 1.374, "share_of_its_oxygens_on_Si": 0.53, "share_of_its_oxygens_on_Hf": 0.35}, "In": {"effective_coordination_number": 4.41, "oxygen_bond_angstrom": 2.114, "share_of_its_oxygens_on_Si": 0.2, "share_of_its_oxygens_on_Hf": 0.7}}, "Si_O_Si_bridges": 39, "oxygens_on_one_Si": 18, "O_O_bonds": 0}, "structure_from_the_learned_potentials": {"cell_angstrom": [10.5, 10.5, 29.0], "elements": "O Si O O O O Si O O O Si O O O Si O O Si O Si O Si O O O Si O Si Si O Si Si O O O O Si O O O O O Si O O O O O Si Si Si Si O O O O O O O O Si O O Si Si Si O O Si O Si O O Hf O Hf Hf Hf Hf O Hf O Hf Hf O O Hf O Hf O Hf O Hf O O Hf O O O Hf O Hf O O O O O O O O O O Hf O O O O O O O O O O O Hf Hf Hf O Hf O O Hf O O O O Hf O Hf O Hf O O O In In O O O O B B O B B O O B O O B O O O", "tags": "01010000100110100100010101110100001000111101111011010101101111101001001111221122122112121211222211111221222112212122211112221221111212111222212111111111111111111111", "positions_angstrom": [[2.121, 7.28, 5.377], [6.375, 9.405, 9.893], [10.264, 1.556, 8.112], [7.75, 3.9, 19.884], [2.691, 8.242, 7.867], [8.355, 8.876, 6.932], [4.831, 10.38, 6.261], [0.05, 10.174, 6.152], [3.963, 3.733, 12.366], [6.27, 8.581, 8.5], [0.687, 0.964, 6.889], [2.556, 9.665, 11.974], [0.609, 2.58, 10.48], [10.127, 7.461, 5.748], [0.149, 8.078, 13.385], [0.096, 8.623, 8.164], [5.405, 4.219, 6.527], [6.165, 4.899, 9.975], [1.073, 3.748, 7.717], [0.381, 2.865, 8.872], [3.674, 9.359, 5.683], [9.832, 2.746, 11.589], [3.021, 3.514, 5.854], [9.499, 3.846, 9.013], [0.8, 4.905, 5.394], [7.77, 0.356, 18.244], [8.03, 9.833, 19.579], [5.384, 3.255, 13.076], [0.868, 6.426, 5.961], [6.157, 2.148, 12.162], [1.425, 3.586, 6.142], [3.498, 0.993, 8.484], [4.831, 1.484, 5.787], [4.603, 10.494, 7.854], [6.583, 0.553, 9.986], [6.742, 6.724, 6.77], [9.913, 8.779, 6.702], [4.023, 2.496, 8.086], [3.498, 0.753, 10.111], [2.724, 9.347, 17.798], [9.616, 8.932, 12.494], [9.107, 4.199, 11.576], [6.857, 8.356, 7.014], [2.589, 5.372, 11.285], [10.446, 5.88, 10.296], [6.544, 3.288, 9.939], [7.653, 5.616, 9.961], [1.055, 6.288, 7.58], [1.299, 6.352, 11.08], [9.129, 4.94, 10.138], [1.317, 7.613, 8.47], [8.023, 8.619, 12.215], [0.813, 2.128, 5.739], [7.64, 8.71, 10.648], [2.126, 0.716, 7.631], [10.043, 7.714, 14.853], [0.065, 2.664, 15.637], [6.137, 9.443, 6.018], [8.599, 1.759, 11.144], [1.708, 7.519, 10.037], [3.963, 10.184, 11.304], [10.429, 2.72, 13.089], [9.145, 4.721, 14.52], [5.452, 5.758, 7.141], [6.991, 1.933, 10.792], [3.242, 7.932, 6.349], [4.287, 6.706, 6.534], [4.92, 9.096, 10.58], [4.372, 2.923, 6.543], [5.309, 5.519, 8.747], [10.416, 3.712, 14.424], [7.79, 7.125, 12.797], [4.209, 7.159, 19.55], [3.734, 1.318, 15.252], [2.54, 3.31, 21.602], [4.29, 4.724, 22.087], [4.507, 5.722, 18.092], [2.52, 3.354, 19.479], [4.29, 9.971, 22.101], [6.044, 5.836, 21.807], [6.204, 7.94, 19.543], [9.539, 3.306, 21.606], [0.79, 4.721, 22.087], [2.518, 8.447, 19.58], [9.731, 4.278, 17.809], [2.54, 0.584, 21.805], [0.554, 1.462, 17.075], [4.289, 8.597, 23.573], [9.611, 3.215, 19.403], [7.786, 3.348, 23.56], [6.176, 8.509, 16.346], [7.664, 9.902, 16.932], [9.541, 2.055, 23.189], [2.539, 8.558, 21.617], [4.286, 3.352, 23.558], [0.791, 9.97, 22.101], [1.481, 6.409, 16.01], [5.664, 6.463, 15.029], [6.212, 6.872, 17.846], [7.47, 5.822, 14.207], [7.907, 7.407, 15.739], [7.792, 4.722, 22.091], [0.79, 6.156, 23.618], [8.073, 7.228, 19.788], [4.291, 0.913, 23.618], [6.037, 3.312, 21.603], [6.038, 8.559, 21.618], [0.922, 7.204, 19.131], [0.758, 4.455, 20.012], [0.791, 0.912, 23.619], [0.793, 3.35, 23.558], [4.913, 2.643, 14.487], [2.54, 7.303, 23.197], [4.053, 2.023, 19.292], [7.796, 6.156, 23.621], [9.54, 0.579, 21.81], [6.042, 0.584, 21.807], [2.636, 4.739, 17.986], [3.355, 5.804, 14.614], [5.54, 9.064, 14.477], [0.752, 9.581, 19.999], [9.541, 5.834, 21.803], [9.538, 8.555, 21.616], [4.29, 6.157, 23.617], [5.922, 3.132, 19.383], [7.789, 9.969, 22.103], [6.04, 2.06, 23.188], [6.424, 1.262, 18.582], [4.245, 0.29, 18.232], [5.617, 9.25, 18.198], [4.041, 9.837, 20.041], [2.541, 2.06, 23.187], [4.358, 4.509, 19.97], [2.539, 5.836, 21.802], [5.62, 4.134, 17.751], [0.382, 10.203, 16.426], [9.638, 8.33, 19.425], [7.79, 0.91, 23.623], [9.542, 7.302, 23.197], [0.79, 8.597, 23.573], [6.042, 7.305, 23.198], [4.855, 0.154, 16.297], [7.786, 8.596, 23.574], [0.969, 2.13, 18.99], [0.697, 5.607, 17.854], [1.426, 8.508, 16.3], [1.444, 8.938, 13.944], [0.809, 6.861, 12.554], [4.024, 7.136, 16.5], [9.817, 7.778, 17.22], [5.817, 9.755, 13.368], [2.046, 5.594, 15.02], [1.333, 4.583, 14.46], [2.199, 9.911, 13.27], [3.851, 4.838, 11.576], [4.827, 10.489, 12.682], [2.655, 1.62, 16.892], [4.34, 6.47, 15.328], [5.06, 5.334, 11.106], [6.443, 4.43, 13.347], [9.213, 7.676, 15.99], [7.117, 9.776, 12.897], [2.502, 0.493, 13.987], [9.059, 1.424, 18.226]]}, "structure_after_r2SCAN": {"cell_angstrom": [10.5, 10.5, 29.0], "elements": "O Si O O O O Si O O O Si O O O Si O O Si O Si O Si O O O Si O Si Si O Si Si O O O O Si O O O O O Si O O O O O Si Si Si Si O O O O O O O O Si O O Si Si Si O O Si O Si O O Hf O Hf Hf Hf Hf O Hf O Hf Hf O O Hf O Hf O Hf O Hf O O Hf O O O Hf O Hf O O O O O O O O O O Hf O O O O O O O O O O O Hf Hf Hf O Hf O O Hf O O O O Hf O Hf O Hf O O O In In O O O O B B O B B O O B O O B O O O", "tags": "01010000100110100100010101110100001000111101111011010101101111101001001111221122122112121211222211111221222112212122211112221221111212111222212111111111111111111111", "positions_angstrom": [[2.121, 7.28, 5.377], [6.379, 9.4, 9.872], [10.264, 1.556, 8.112], [7.616, 3.521, 19.703], [2.691, 8.242, 7.867], [8.355, 8.876, 6.932], [4.831, 10.38, 6.261], [0.05, 10.174, 6.152], [3.926, 3.582, 12.19], [6.27, 8.581, 8.5], [0.687, 0.964, 6.889], [2.483, 9.569, 11.855], [0.61, 2.565, 10.464], [10.127, 7.461, 5.748], [0.069, 7.91, 13.295], [0.096, 8.623, 8.164], [5.405, 4.219, 6.527], [6.139, 4.882, 9.978], [1.073, 3.748, 7.717], [0.381, 2.865, 8.872], [3.674, 9.359, 5.683], [9.791, 2.674, 11.52], [3.021, 3.514, 5.854], [9.463, 3.795, 8.991], [0.8, 4.905, 5.394], [7.672, 0.015, 18.03], [7.933, 9.49, 19.356], [5.304, 3.06, 12.942], [0.868, 6.426, 5.961], [6.037, 1.924, 12.026], [1.425, 3.586, 6.142], [3.498, 0.993, 8.484], [4.831, 1.484, 5.787], [4.603, 10.494, 7.854], [6.597, 0.527, 9.841], [6.742, 6.724, 6.77], [9.913, 8.779, 6.702], [4.023, 2.496, 8.086], [3.501, 0.739, 10.113], [2.612, 9.02, 17.624], [9.538, 8.807, 12.452], [9.153, 4.17, 11.552], [6.857, 8.356, 7.014], [2.554, 5.275, 11.199], [10.431, 5.841, 10.182], [6.494, 3.271, 9.912], [7.634, 5.574, 9.972], [1.055, 6.288, 7.58], [1.274, 6.26, 11.007], [9.113, 4.903, 10.107], [1.317, 7.613, 8.47], [7.952, 8.492, 12.165], [0.813, 2.128, 5.739], [7.64, 8.671, 10.596], [2.126, 0.716, 7.631], [9.958, 7.501, 14.738], [-0.039, 2.451, 15.564], [6.137, 9.443, 6.018], [8.544, 1.745, 11.035], [1.695, 7.481, 10.034], [3.912, 10.142, 11.302], [10.296, 2.483, 13.026], [9.078, 4.517, 14.437], [5.452, 5.758, 7.141], [6.945, 1.882, 10.69], [3.242, 7.932, 6.349], [4.287, 6.706, 6.534], [4.947, 9.112, 10.611], [4.372, 2.923, 6.543], [5.309, 5.519, 8.747], [10.32, 3.477, 14.34], [7.711, 6.981, 12.693], [4.067, 6.776, 19.347], [3.659, 1.049, 15.032], [2.412, 2.914, 21.405], [4.162, 4.328, 21.891], [4.389, 5.346, 17.894], [2.401, 2.986, 19.279], [4.162, 9.576, 21.904], [5.916, 5.44, 21.611], [6.047, 7.592, 19.351], [9.411, 2.91, 21.409], [0.662, 4.326, 21.891], [2.392, 8.082, 19.396], [9.547, 4.013, 17.668], [2.412, 0.188, 21.608], [0.477, 1.125, 16.875], [4.161, 8.202, 23.376], [9.474, 2.87, 19.195], [7.658, 2.953, 23.364], [6.056, 8.148, 16.171], [7.54, 9.568, 16.718], [9.413, 1.66, 22.993], [2.411, 8.162, 21.421], [4.158, 2.956, 23.362], [0.663, 9.574, 21.904], [1.382, 6.111, 15.835], [5.578, 6.114, 14.886], [6.09, 6.492, 17.674], [7.413, 5.591, 14.046], [7.816, 7.1, 15.59], [7.664, 4.326, 21.894], [0.662, 5.76, 23.422], [7.917, 6.889, 19.608], [4.162, 0.517, 23.421], [5.909, 2.916, 21.407], [5.91, 8.164, 21.421], [0.82, 6.83, 18.944], [0.647, 4.077, 19.814], [0.663, 0.516, 23.423], [0.665, 2.955, 23.362], [4.802, 2.465, 14.348], [2.412, 6.907, 23.0], [3.932, 1.65, 19.104], [7.668, 5.76, 23.425], [9.412, 0.183, 21.613], [5.914, 0.188, 21.611], [2.522, 4.363, 17.758], [3.255, 5.543, 14.408], [5.452, 8.653, 14.292], [0.628, 9.205, 19.806], [9.413, 5.438, 21.607], [9.41, 8.16, 21.42], [4.162, 5.761, 23.42], [5.796, 2.752, 19.185], [7.661, 9.574, 21.906], [5.912, 1.664, 22.992], [6.314, 0.901, 18.379], [4.138, -0.061, 18.016], [5.494, 8.894, 17.988], [3.941, 9.458, 19.837], [2.413, 1.665, 22.99], [4.236, 4.14, 19.762], [2.411, 5.44, 21.606], [5.496, 3.754, 17.556], [0.284, 9.878, 16.21], [9.505, 7.958, 19.239], [7.662, 0.515, 23.426], [9.414, 6.906, 23.0], [0.662, 8.202, 23.376], [5.914, 6.909, 23.002], [4.73, -0.185, 16.058], [7.657, 8.2, 23.378], [0.855, 1.778, 18.777], [0.598, 5.244, 17.652], [1.357, 8.2, 16.138], [1.389, 8.751, 13.805], [0.719, 6.682, 12.481], [3.918, 6.846, 16.309], [9.694, 7.492, 17.085], [5.711, 9.523, 13.316], [1.954, 5.322, 14.836], [1.256, 4.299, 14.292], [2.054, 9.791, 13.135], [3.814, 4.746, 11.49], [4.677, 10.357, 12.792], [2.577, 1.29, 16.685], [4.243, 6.173, 15.144], [5.018, 5.313, 11.094], [6.427, 4.187, 13.154], [9.111, 7.413, 15.856], [6.993, 9.63, 12.826], [2.248, 0.413, 13.827], [8.949, 1.092, 18.012]]}, "run_times": ["melt and quench of 2 cells with the learned potential PET-MAD, 64 runs (164 atoms): 2,029 to 5,369 s each on 4 vCPUs (AMD EPYC, Intel Xeon).", "r²SCAN relaxation, 127 runs (164 atoms): 110 to 740 s each on 16 vCPUs (AMD EPYC, Intel Xeon).", "HSE06 single point, 4 runs (164 atoms): 589 to 679 s each on 16 vCPUs (AMD EPYC)."]}